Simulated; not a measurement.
{"formula": "SnV3O9", "space_group": "Cc", "property": "surface energy and band edges", "of": {"face": "(1 1 0)", "terminations": ["O, with O (out of SnO2) at 1.31 Å, V at 1.46 Å, O at 1.86 Å, O at 2.14 Å and O at 2.71 Å beneath it as cut", "O, with SnO (out of SnO2) at 1.15 Å, V at 1.42 Å, 2 O at 1.96 Å and O at 2.67 Å beneath it as cut"]}, "method": {"name": "r²SCAN+U (U = 1 eV on V) on a slab", "program": "dft"}, "notes": ["The cut isn't flat, but goes round some atoms.", "The cut breaks 7.2 Sn–O (2.03 to 2.06 Å) bonds per nm², for the two new faces together.", "The slab's two sides differ, so its energy and stress are their means, and any pair of numbers is in the order of the terminations.", "In the slab, the orbitals that have a U started from the crystal's own filling. The free atoms were slightly shaken. The outer ions' other fillings weren't searched, and one may lie lower.", "The slab is bare and stoichiometric. A learned potential (PET-OMat) chose its cut and starting positions, from which r²SCAN+U relaxed it, with its middle held.", "The values leave out spin–orbit coupling.", "The remaining notes are on the crystal's structure and ground state.", "r²SCAN+U can choose the wrong magnetic order, or give one to a crystal that really has none.", "A U can give moments to a compound with one d electron that really has none, as it does the metal SrVO₃, and VO₂, whose ions really pair."], "caution": "Some of these results are doubtful; see the notes after them.", "values": {"mean_surface_energy_J_per_m2": null, "ionisation_energy_eV": null, "electron_affinity_eV": null}, "structure": {"cell": {"a": 14.309, "b": 7.105, "c": 10.277, "beta": 126.4}, "sites": [["Sn", "4a", 0, 0.2454, 0], ["V", "4a", 0.127, 0.4051, 0.8166], ["V", "4a", 0.2528, 0.0352, 0.7539], ["V", "4a", 0.3676, 0.3997, 0.6778], ["O", "4a", 0.0189, 0.3616, 0.8359], ["O", "4a", 0.0951, 0.4582, 0.1597], ["O", "4a", 0.1479, 0.0941, 0.0941], ["O", "4a", 0.1921, 0.1821, 0.8156], ["O", "4a", 0.25, 0.4954, 0.504], ["O", "4a", 0.3235, 0.1726, 0.6962], ["O", "4a", 0.35, 0.1086, 0.4078], ["O", "4a", 0.4051, 0.4693, 0.3385], ["O", "4a", 0.4786, 0.3739, 0.6631]], "relaxed_in": "r²SCAN+U (U = 1 eV on V)", "starting_structure": "a calculated one from the Alexandria database", "slab": {"atoms": 52, "thickness_A": 12.1, "surface_cell": {"a": 7.99, "b": 9.06, "gamma": 106.2}}}, "ground_state": {"method": "r²SCAN+U", "program": "dft", "energy_above_hull_meV_per_atom": 38, "magnetic_order": "ferromagnetic", "kind_of_order_is_decided_in_this_method": false}, "notes_on_the_results": {"notes": ["Those differ slightly, which adds to the error of any difference between the runs, and can by itself fail a check.", "The slab, or the cell that it's set against, may not have kept the crystal's state of spins and orbitals, since the slab has under a quarter of that cell's gap. More than 3.5 Å below the face, neighbouring atoms move 0.5 Å against each other as the slab relaxes, so it may no longer be a piece of this crystal. So its figures are unreliable, and none is given as a value.", "The remaining notes are on the crystal's structure and ground state.", "The magnetic order is undecided, since the lowest states are too close to rank with confidence."], "on_the_method": {"known_error": "None applies, since it gives no value."}}, "run_times": {"this_property": ["The learned potential PET-OMat, first guess at the structure, which DFT may not use (26 atoms): 10 s on 4 vCPUs (Intel Xeon).", "The learned potential PET-OMat, screening and relaxations of candidate slabs, 5 runs: from 1.7 min (at most 96 atoms, 1 face) to 9.8 min (at most 96 atoms, 12 faces) on 16 vCPUs, summing to 20 min.", "r²SCAN+U single point, 21 runs (spin-polarised): from 33 s (26 atoms, 80 k-points) to 23 min (78 atoms, 42 k-points, cell with vacuum) on 16 vCPUs (AMD EPYC), summing to 2.0 h.", "r²SCAN+U single point (78 atoms, 16 k-points, spin-polarised, cell with vacuum): 47 min on 16 vCPUs (AMD EPYC).", "r²SCAN+U single point (78 atoms, 56 k-points, spin-polarised, cell with vacuum): 42 min on 32 vCPUs (Intel Xeon).", "r²SCAN+U relaxation in a fixed cell, 13 runs (spin-polarised): from 1.9 min (26 atoms, 80 k-points, 9 steps) to 20 min (78 atoms, 30 k-points, cell with vacuum, 9 steps) on 16 vCPUs (AMD EPYC), summing to 76 min.", "HSE06 single point with band energies (26 atoms, 18 k-points, bands at 2 k-points, spin-polarised): 1.9 min on 16 vCPUs (AMD EPYC).", "r²SCAN+U single point with band energies (26 atoms, 18 k-points, bands at 1 k-point, spin-polarised): 31 s on 4 vCPUs (AMD EPYC).", "r²SCAN+U single point with band energies, 2 runs (spin-polarised): 18 s (26 atoms, 48 k-points, bands at 1 k-point) and 4.6 min (78 atoms, 16 k-points, bands at 17 k-points, cell with vacuum) on 16 vCPUs (AMD EPYC).", "HSE06 single point (52 atoms, 9 k-points, spin-polarised, cell with vacuum): 2.0 h on 16 vCPUs (AMD EPYC).", "Together these used 127 vCPU-hours.", "These runs were for 5 cuts of its faces together."]}}